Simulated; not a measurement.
{"fragment": "RuF5", "formula": "RuF5", "covered_by": "N(CH3)2*, 3 in the cell, or 3.1 a nm²", "face": "CsCl-type RuSi(110)", "about": "Part of a network of reactions for the thermal atomic layer deposition of RuSi on itself. The slab was cut from the crystal at rev-vdW-DF2's lattice (a = 2.931 Å), and is 6.3 Å thick, with its lowest 50% of atoms held and Ru and Si outermost. In rev-vdW-DF2 it had the lowest surface energy of 8 endings of 5 low-index faces that aren't polar, each in its smallest cell, at chemical potentials midway between those of the film's equilibria with its two neighbouring solids. In rev-vdW-DF2's tests of this slab with Cl, CO and an adatom, a finer k-mesh than the energies' moved an energy of adsorption by up to 0.03 eV (1.5%), a wider cell (where the site was the same) by 0.02 eV (1.1%), and more held layers by 0.04 eV (2.2%), where the percentages are of those energies' mean size. The film is taken to be this form of the crystal, though it may grow in another, or be amorphous.", "method": "Plane-wave PAW DFT in our DFT code. rev-vdW-DF2 made the structures and vibrations, from starts that learned potentials proposed, and r²SCAN+rVV10, optB88-vdW and RPBE are single points on those structures. optB88-vdW is close kin to rev-vdW-DF2, so their agreement shows little. RPBE has no dispersion, so it binds large fragments too weakly, to the slab and to each other. A star marks what is adsorbed. Energies are electronic, with no zero-point energy unless they say so. PET-MAD ran with D3 dispersion. The slab is Ru32Si32, with its lowest 32 atoms held, in a cell of 0.97 nm² by 22.5 Å, with a dipole correction. Its k-mesh is 2×2 shifted for structures and 3×3 for energies, which are extrapolated from a Gaussian smearing of 0.2 eV. Each energy had a search for lower electronic states. rev-vdW-DF2's also tested for a magnet, and the other methods have spin only where it found one. In a bond or a structure the slab's atoms are marked (s) and the layer's (l), and z is from the slab's highest atom under the layer alone. Atoms count as bonded within 1.22 times the sum of their covalent radii plus 0.1 Å, and hollows of different stacking aren't told apart. Wavenumbers are with the slab held still, so by the reduced mass the stretch of a bond to one of its atoms is too low, by up to about half where that atom is much the lighter. The layer is held still too, so the stretch of a heavy atom's bond to one of its light atoms can be several times too low. The layer's copies are spectators, and whatever the equation names is added to them. Every structure has that same count, which stay whole on the slab but are arranged anew, and its energy is taken against the layer alone, as its own search arranged it, which needn't be the lowest way. What is added can squeeze the spectators into the rest of a small cell, which can cost more than on a wide face at this coverage. Only a metal atom that is added, bare or in a complex, may bond to spectators, and not if one of its ligands is their like. Any other bond to one counts as another species, and so as another step. Whether such a layer would form, or last at a process's temperature, isn't tested here.", "the_layer_alone_in_rev-vdW-DF2": {"copies_by_their_bonds": {"N to 1 Ru and 1 Si": 3}}, "known_errors": ["Against 9 binding energies of H, O and small molecules on Ru, Rh and Ir, derived from measurements, the mean absolute error was 0.33 eV (29% of the mean size) in rev-vdW-DF2, 0.49 (43%) in r²SCAN+rVV10, 0.33 (29%) in optB88-vdW and 0.29 (25%) in RPBE. In rev-vdW-DF2, all of them were too strong. RPBE's error is mostly that of NH₃ and two alkanes, which it binds too weakly or not at all. In rev-vdW-DF2, 7 differences between them of over 0.2 eV (0.61 on average) were 25% off, and 100% had the right sign. So rev-vdW-DF2 missed our pass mark (0.2 eV and 25%, with differences under 50% off and 85% right in sign). Trends between faces are barely tested. No measured case had a halogen, a precursor or a large ligand, or was on Mo or a compound.", "In all 26 whole reactions that were checked against tabulated enthalpies (of metal halides, carbonyls and RuO₄), all four methods put the way from the gaseous precursor to the film too far uphill, by a mean 1.6 to 1.9 eV a molecule (47% to 57% of the mean size). Their spread doesn't show this error, and how it's shared among the steps is unknown.", "That check is of clean faces. Among spectators only two values were checked, water's binding among O on Ru and CO's barrier to burning among O on Rh (with 0.44 of a layer, against the measured 0.5), and the mean absolute error was 0.18 eV (20% of the mean size) in rev-vdW-DF2, 0.33 (37%) in r²SCAN+rVV10, 0.18 (21%) in optB88-vdW and 0.27 (30%) in RPBE. These are too few for a pass.", "A lower arrangement may exist. A fragment that is no step's reactant has seldom had such a start.", "Of 161 random states and tops on covered faces, a search twice as long from another seed found one lower by over 0.1 eV for 29 (18%), by 1.12 eV at most, and only a higher one for 25. It found one for 1 of the 2 that had none.", "In 14 random cases with no spin in the narrower cells, VASP's r²SCAN+rVV10 gave the saddles' heights over their two ends within 0.008 eV of this program's on average (1.0% of their mean size), and 0.04 eV at worst."], "search": "The learned potential PET-MAD relaxed 56 starts, and then 32 changes to the lowest. The starts brought the free molecule down onto the layer or into a hole in it, or took its poses from the clean face, so a lower form may lie behind a barrier. Some were set aside, as it broke up (3 starts). Another learned potential relaxed the lowest again. DFT relaxed 5 of the proposed structures.", "reaction": "RuF5(g) → RuF5*", "its_energy_eV": {"covered": {"rev-vdW-DF2": -4.38, "r²SCAN+rVV10": -4.64, "optB88-vdW": -4.76, "RPBE": -2.6, "range": "2.16 eV, 53% of their mean size (0.38 eV without RPBE)", "signs": "agree"}}, "entrance": "PET-MAD pressed the molecule through the layer onto the slab and lifted it off in several ways, and DFT relaxed only the highest point of the lowest one or two, with the height of its centre held and springs that keep its bonds from stretching far, which can raise it. A point whose layer then moved by over 0.8 Å is passed over, so the easiest way in may be lower. It lay 5.3 Å from the slab, and at -1.32 eV against the free molecule in rev-vdW-DF2. So no clear barrier over the gas was seen, but the potential may hide one further in. The layer moved by up to 0.4 Å in that relaxation, so a point further in may lie higher.", "in_rev-vdW-DF2": {"bonded": "Ru to 2 Ru and 1 Si; F to 1 Ru (×3); F to 1 Si", "bonds_to_the_slab_Å": {"Ru1–Si(s)": [2.31], "Ru1–Ru(s)": [2.77, 3.05], "F2–Ru(s)": [2.19], "F3–Ru(s)": [2.35], "F5–Ru(s)": [2.19], "F6–Si(s)": [1.77]}, "own_bonds_Å": {"Ru1–F2": 1.98, "Ru1–F3": 2.13, "Ru1–F4": 1.93, "Ru1–F5": 2.0, "Ru1–F6": 2.22}, "bader_charge_e": -2.23, "bader_charges_e": {"Ru1": 1.07, "F2": -0.61, "F3": -0.66, "F4": -0.59, "F5": -0.62, "F6": -0.82}, "work_function_eV": {"the_layer_alone": 3.39, "with_it": 4.68}, "to_the_nearest_spectators_Å": ["F2–H(l) 2.23", "F5–H(l) 2.56", "F2–C(l) 2.79"], "structure_Å": "Ru1 0.00 0.00 1.58; F2 1.73 0.94 1.70; F3 -0.78 1.98 1.57; F4 -0.47 0.15 3.44; F5 0.81 -1.83 1.75; F6 -1.84 -1.24 1.51; Si(s) -0.57 0.65 -0.56; Ru(s) 0.52 -1.84 -0.42; Ru(s) 2.27 0.55 -0.38; Ru(s) -1.23 3.03 -0.48; Si(s) -2.04 -1.83 -0.15; H(l) 1.74 3.17 1.81; H(l) 0.05 -4.00 2.88; C(l) 3.96 -0.14 2.99"}, "notes": ["So that value says nothing of the layer's effect, and isn't given."], "doubts": ["Some of these results are doubtful; see the notes after them."], "notes_on_the_results": {"doubts": ["In rev-vdW-DF2 1 of 5 starts of RuF5* didn't stay as they were. The lowest of those became RuF4* + F*, 0.03 eV below the given state, which may be short-lived."]}, "run_times": ["a search for a fragment's layers with the learned potential PET-MAD (136 atoms): 4,438 s on 16 vCPUs (AMD EPYC).", "anneals by molecular dynamics, and relaxations with a learned potential, and not DFT (91 atoms): 113 s on one shared H100.", "relaxations with a learned potential, and not DFT, 2 runs (91 to 97 atoms): 1 to 3 s each on one shared H100.", "rev-vdW-DF2 relaxation of a slab in our DFT code, 10 runs (91 to 97 atoms): 64 to 527 s each on 16 vCPUs (AMD EPYC, Intel Xeon).", "rev-vdW-DF2 single point on a slab in our DFT code, with a search for lower electronic states, 7 runs (91 to 97 atoms): 28 to 568 s each on 16 vCPUs (AMD EPYC, Intel Xeon).", "a search for a fragment's poses with the learned potential PET-MAD (70 atoms): 726 s on 16 vCPUs (Intel Xeon).", "a search for a fragment's poses among spectators with the learned potential PET-MAD (97 atoms): 1,294 s on 16 vCPUs (Intel Xeon).", "r²SCAN+rVV10 single point on a slab in our DFT code, with a search for lower electronic states, 4 runs (91 to 97 atoms): 115 to 1,870 s each on 16 vCPUs (AMD EPYC, Intel Xeon).", "optB88-vdW single point on a slab in our DFT code, with a search for lower electronic states, 4 runs (91 to 97 atoms): 32 to 315 s each on 16 vCPUs (AMD EPYC, Intel Xeon).", "RPBE single point on a slab in our DFT code, with a search for lower electronic states, 4 runs (91 to 97 atoms): 25 to 169 s each on 16 vCPUs (AMD EPYC, Intel Xeon).", "rev-vdW-DF2 force constants of an adsorbate by finite differences in our DFT code (97 atoms): 496 s on 16 vCPUs (AMD EPYC).", "rev-vdW-DF2 relaxation with a molecule's height held in our DFT code, with the learned potential PET-MAD choosing the steps, 2 runs (97 atoms): 391 to 559 s each on 16 vCPUs (Intel Xeon)."]}